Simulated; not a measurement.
{"material": "amorphous La₀.₈Sc₀.₂O₁.₅ on 4H-SiC", "family": "amorphous insulators on GaN and silicon carbide", "design": {"channel": "4H-SiC", "host": "La", "guest": "Sc", "share": 0.2, "nitrogen": 0}, "what": "one cell of amorphous La₀.₈Sc₀.₂O₁.₅", "formula": "La32Sc8O60", "method": "Quenched from the melt with the learned potential PET-MAD, which also gave the vibrations, and relaxed with its cell in r²SCAN (our DFT code). The gap with vibrations is from one snapshot, so its difference from the gap at rest is noisy. A gap is at Γ. It passes over one filled level for every 20 anions, and up to as many empty ones that are spread over fewer than ten atoms. The optical permittivity is from r²SCAN in VASP.", "check_against_measurements": {"summary": "Barriers for holes were compared with 18 photoemission values from three groups, mostly of simple oxides on GaN. A change of insulator within one group's values was 0.63 eV off, against 1.03 eV for predicting no change, but among the metal oxides alone it was hardly better than predicting no change. Barriers for electrons failed the same check (1.6 eV off, no better than no change), and oxynitrides, the interface's own dipole and the other properties are unchecked.", "properties": {"barrier for holes": {"bar": "missed, with an error in a change of 0.63 eV, where 0.5 was allowed and predicting no change gives 1.03", "least_change_taken_as_resolved": "0.65 eV"}}, "failed": {"barrier for electrons": "an error in a change of 1.63 eV, against a bar of 0.50 and 1.60 for predicting no change"}}, "caveats": ["The hybrid's gaps of these glasses can miss those of real films by about 2 eV either way. Silica's is 9.9 eV against a measured 8.9 (Afanas'ev and Stesmans, 2000), and MgO's barriers on GaN are 2.3 eV for holes and 0.1 for electrons, against a measured 1.2 and 2.8 (Supardan and colleagues, 2019)."], "caution": "Some of these results are doubtful; see the notes after them.", "quench_ps": 13.8, "partly_crystallised": false, "density_g_cm3": 5.68, "optical_permittivity_zz": 4.143, "gap_ev": {"r2scan": 3.778, "hse06": 4.776, "dielectric_dependent_pbe0": 5.444, "dielectric_dependent_pbe0_with_vibrations": 5.275}, "cations": {"La": {"anions_around": 6.438, "median_bond_angstrom": 2.47}, "Sc": {"anions_around": 5.375, "median_bond_angstrom": 2.093}}, "largest_force_left_ev_angstrom": 0.031, "structure_from_learned_potential": {"lattice_angstrom": [[11.887, 0.0, 0.0], [0.0, 11.887, 0.0], [0.0, 0.0, 11.887]], "sites_fractional": [["La", 0.4702, 0.6101, 0.7526], ["O", 0.3835, 0.2812, 0.5588], ["O", 0.7899, 0.6352, 0.986], ["Sc", 0.6669, 0.7786, 0.6792], ["La", 0.2739, 0.657, 0.133], ["La", 0.1618, 0.1053, 0.7341], ["La", 0.4184, 0.3724, 0.2049], ["La", 0.1281, 0.9242, 0.2374], ["O", 0.3514, 0.0366, 0.7048], ["O", 0.2485, 0.2978, 0.0894], ["O", 0.1264, 0.6145, 0.9991], ["La", 0.8206, 0.9875, 0.1764], ["O", 0.8358, 0.2152, 0.414], ["Sc", 0.5727, 0.9032, 0.4748], ["O", 0.5702, 0.5234, 0.9115], ["La", 0.3154, 0.1392, 0.9931], ["La", 0.5055, 0.1605, 0.6764], ["O", 0.946, 0.8516, 0.057], ["La", 0.0351, 0.0145, 0.9732], ["Sc", 0.2025, 0.6244, 0.6386], ["O", 0.8245, 0.0517, 0.9438], ["O", 0.9228, 0.2193, 0.6446], ["Sc", 0.8016, 0.3084, 0.5564], ["O", 0.1695, 0.2858, 0.6322], ["Sc", 0.4558, 0.3913, 0.9208], ["La", 0.958, 0.6234, 0.1018], ["O", 0.3599, 0.4875, 0.0237], ["O", 0.4303, 0.8603, 0.4061], ["La", 0.8153, 0.0683, 0.7394], ["La", 0.0217, 0.3984, 0.7025], ["La", 0.3071, 0.8842, 0.5771], ["O", 0.0882, 0.7398, 0.717], ["Sc", 0.8329, 0.8821, 0.445], ["O", 0.3896, 0.7423, 0.9531], ["La", 0.0678, 0.659, 0.3924], ["La", 0.1954, 0.7669, 0.876], ["O", 0.9937, 0.9872, 0.7786], ["La", 0.2112, 0.3973, 0.4526], ["O", 0.2418, 0.5546, 0.3121], ["O", 0.52, 0.8518, 0.6353], ["La", 0.4745, 0.9051, 0.183], ["O", 0.0877, 0.7214, 0.2122], ["O", 0.9045, 0.5711, 0.3136], ["O", 0.0884, 0.5278, 0.5501], ["O", 0.8415, 0.455, 0.6494], ["La", 0.3647, 0.1335, 0.3998], ["La", 0.5705, 0.6738, 0.0345], ["O", 0.219, 0.963, 0.8859], ["O", 0.7398, 0.4288, 0.4417], ["O", 0.4868, 0.2699, 0.03], ["O", 0.348, 0.5275, 0.5809], ["O", 0.8141, 0.8435, 0.733], ["La", 0.1696, 0.4178, 0.9571], ["O", 0.1856, 0.0589, 0.1096], ["O", 0.3189, 0.7433, 0.7215], ["La", 0.6316, 0.1369, 0.9928], ["La", 0.9024, 0.2658, 0.9931], ["O", 0.4679, 0.6898, 0.1976], ["O", 0.9487, 0.4282, 0.8814], ["O", 0.2266, 0.7262, 0.4965], ["O", 0.5145, 0.2793, 0.3576], ["O", 0.6551, 0.2514, 0.5905], ["O", 0.6499, 0.6076, 0.6631], ["O", 0.4821, 0.4994, 0.3521], ["O", 0.725, 0.1611, 0.166], ["O", 0.2849, 0.289, 0.3137], ["La", 0.798, 0.5975, 0.5154], ["O", 0.6952, 0.9512, 0.3522], ["La", 0.002, 0.1152, 0.4689], ["La", 0.7897, 0.8302, 0.9309], ["O", 0.0438, 0.3172, 0.3802], ["La", 0.6518, 0.1514, 0.3543], ["O", 0.1228, 0.9721, 0.5898], ["La", 0.1208, 0.2253, 0.2096], ["O", 0.5292, 0.0637, 0.5057], ["O", 0.7293, 0.2998, 0.905], ["O", 0.6051, 0.7654, 0.8427], ["La", 0.8787, 0.3786, 0.296], ["O", 0.8765, 0.9874, 0.5632], ["O", 0.2913, 0.8415, 0.1912], ["La", 0.4571, 0.9049, 0.8405], ["O", 0.4762, 0.4078, 0.7436], ["O", 0.9354, 0.7593, 0.5101], ["O", 0.1676, 0.0788, 0.3572], ["O", 0.0765, 0.2055, 0.9023], ["Sc", 0.3134, 0.3734, 0.6968], ["O", 0.4716, 0.0773, 0.2561], ["O", 0.6132, 0.0506, 0.8012], ["La", 0.3931, 0.6582, 0.3896], ["O", 0.9412, 0.951, 0.3325], ["O", 0.2064, 0.4973, 0.7668], ["La", 0.7544, 0.4842, 0.8387], ["O", 0.4666, 0.0136, 0.003], ["O", 0.9854, 0.3924, 0.1263], ["O", 0.6999, 0.7811, 0.5054], ["Sc", 0.9898, 0.8645, 0.6536], ["O", 0.9646, 0.1195, 0.1347], ["O", 0.6636, 0.8645, 0.0798], ["La", 0.5342, 0.4058, 0.5061], ["O", 0.3167, 0.2921, 0.8497]]}, "structure_after_r2scan": {"lattice_angstrom": [[11.993, -0.195, -0.046], [-0.195, 11.649, -0.242], [-0.046, -0.242, 12.072]], "sites_fractional": [["La", 0.4674, 0.6059, 0.752], ["O", 0.376, 0.2748, 0.5575], ["O", 0.7897, 0.6351, 0.9779], ["Sc", 0.6648, 0.7738, 0.67], ["La", 0.2701, 0.6508, 0.1364], ["La", 0.1647, 0.1077, 0.7408], ["La", 0.4205, 0.3778, 0.2136], ["La", 0.1173, 0.9175, 0.2306], ["O", 0.354, 0.0354, 0.7122], ["O", 0.2509, 0.303, 0.0905], ["O", 0.1313, 0.6154, 0.9925], ["La", 0.8194, 0.9946, 0.1809], ["O", 0.8387, 0.205, 0.4209], ["Sc", 0.5736, 0.9056, 0.4728], ["O", 0.571, 0.5207, 0.9075], ["La", 0.3171, 0.1335, 0.0], ["La", 0.506, 0.1667, 0.6804], ["O", 0.9469, 0.8619, 0.0604], ["La", 0.03, 0.0207, 0.9724], ["Sc", 0.2062, 0.6271, 0.639], ["O", 0.823, 0.0548, 0.9413], ["O", 0.9188, 0.2255, 0.6529], ["Sc", 0.8023, 0.3069, 0.5594], ["O", 0.1628, 0.2841, 0.6335], ["Sc", 0.4563, 0.3883, 0.9209], ["La", 0.9604, 0.6084, 0.0812], ["O", 0.3651, 0.4924, 0.0156], ["O", 0.4291, 0.863, 0.4032], ["La", 0.8154, 0.0695, 0.7395], ["La", 0.0208, 0.406, 0.7057], ["La", 0.3103, 0.8884, 0.5768], ["O", 0.0928, 0.7419, 0.7179], ["Sc", 0.8334, 0.8815, 0.4428], ["O", 0.3963, 0.7472, 0.9532], ["La", 0.0679, 0.6487, 0.3926], ["La", 0.2027, 0.7694, 0.8774], ["O", 0.9936, 0.9916, 0.7774], ["La", 0.2135, 0.3923, 0.4567], ["O", 0.2517, 0.5458, 0.3096], ["O", 0.5247, 0.8547, 0.63], ["La", 0.4701, 0.9025, 0.1751], ["O", 0.0821, 0.7069, 0.2134], ["O", 0.8987, 0.556, 0.3401], ["O", 0.0926, 0.5237, 0.5534], ["O", 0.8445, 0.4623, 0.6479], ["La", 0.3638, 0.1295, 0.3965], ["La", 0.5619, 0.6728, 0.0308], ["O", 0.2134, 0.9714, 0.8902], ["O", 0.7356, 0.4122, 0.4419], ["O", 0.4895, 0.2748, 0.0329], ["O", 0.349, 0.5234, 0.5838], ["O", 0.8129, 0.8378, 0.7305], ["La", 0.1793, 0.4117, 0.9513], ["O", 0.1779, 0.0601, 0.1102], ["O", 0.3247, 0.7489, 0.7225], ["La", 0.6331, 0.1412, 0.9983], ["La", 0.9021, 0.2759, 0.9919], ["O", 0.4612, 0.6841, 0.196], ["O", 0.9444, 0.4428, 0.8868], ["O", 0.2295, 0.7211, 0.4989], ["O", 0.5096, 0.2804, 0.3609], ["O", 0.6574, 0.2546, 0.6008], ["O", 0.6321, 0.5993, 0.6456], ["O", 0.4974, 0.5055, 0.3609], ["O", 0.7265, 0.1735, 0.1748], ["O", 0.2879, 0.2868, 0.3134], ["La", 0.7979, 0.5948, 0.5079], ["O", 0.6953, 0.9544, 0.3546], ["La", 0.0079, 0.1159, 0.474], ["La", 0.7881, 0.8298, 0.9275], ["O", 0.0446, 0.3121, 0.3793], ["La", 0.6483, 0.156, 0.3579], ["O", 0.1262, 0.9723, 0.5923], ["La", 0.1224, 0.2278, 0.2099], ["O", 0.5257, 0.0664, 0.5064], ["O", 0.7296, 0.303, 0.9077], ["O", 0.6061, 0.7611, 0.8324], ["La", 0.8743, 0.3627, 0.299], ["O", 0.8804, 0.9855, 0.5655], ["O", 0.2842, 0.8433, 0.1793], ["La", 0.4669, 0.9064, 0.8344], ["O", 0.4744, 0.3965, 0.7428], ["O", 0.9386, 0.7594, 0.5045], ["O", 0.1643, 0.075, 0.3561], ["O", 0.0736, 0.219, 0.9044], ["Sc", 0.3109, 0.3683, 0.6957], ["O", 0.4726, 0.076, 0.253], ["O", 0.6123, 0.0575, 0.8031], ["La", 0.3978, 0.6578, 0.3918], ["O", 0.9388, 0.9519, 0.3312], ["O", 0.2159, 0.4993, 0.7676], ["La", 0.7516, 0.4834, 0.8346], ["O", 0.4687, 0.0153, 0.0019], ["O", 0.9775, 0.4066, 0.1296], ["O", 0.7, 0.7809, 0.5009], ["Sc", 0.9928, 0.8642, 0.6517], ["O", 0.9591, 0.1321, 0.1335], ["O", 0.6631, 0.8671, 0.0745], ["La", 0.536, 0.4085, 0.514], ["O", 0.3137, 0.2831, 0.8468]]}, "notes_on_the_results": {"known_limit": "Against 12 measured cases on GaN and SiC, ten of this method's conduction edges were within about 0.8 eV, as often high as low. MgO's was about 3 eV too low, and that of an oxide of Al and Ti 1.5 eV too high. So a change in the barrier for electrons between insulators was no better than predicting none. "}, "run_times": ["r²SCAN and HSE06 on the channel's crystal in our DFT code (8 atoms): 8 s on 16 vCPUs (Intel Xeon).", "melt, quench and vibrations of the glass with PET-MAD, 6 runs (100 atoms): 1,864 to 2,225 s each on 4 vCPUs (AMD EPYC).", "r²SCAN relaxation of the glass in our DFT code, 6 runs (100 atoms): 293 to 573 s each on 16 vCPUs (AMD EPYC, Intel Xeon).", "levels of the glass in our DFT code, once with HSE06 and twice with dielectric-dependent PBE0, 6 runs (100 atoms): 297 to 589 s each on 16 vCPUs (AMD EPYC, Intel Xeon).", "melt and quench of the insulator on the channel with PET-MAD, 10 runs (265 atoms): 746 to 1,531 s each on 16 vCPUs (AMD EPYC, Intel Xeon).", "r²SCAN relaxation of the stack in our DFT code, 10 runs (361 atoms): 221 to 709 s each on 16 vCPUs (AMD EPYC, Intel Xeon)."]}